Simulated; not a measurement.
{"formula": "AgCuOsCl6", "space_group": "P-31c", "property": "Mössbauer parameters", "of": {"nucleus": "189Os"}, "method": {"name": "r²SCAN", "program": "dft", "known_error": "These runs use the DFT code's usual PAW data, as the ground state did."}, "notes": ["The parameters are for atoms at rest. Velocities are for the γ ray of 36.2 keV. The coupling is eQVzz, for the ground level's tabulated quadrupole moment Q of +860 mb (Stone, IAEA, INDC(NDS)-0833, 2021).", "The hyperfine field rests on the calculated magnetic order, leaves out its orbital and dipolar parts, which can be as large, and isn't given as a value. It has hardly been tested at this nucleus, and may be several times off.", "The isomer shift is against a source of ¹⁸⁹Ir, from the density at the nucleus by a straight line that is fitted to the measured shifts of 5 sites. So few sites, none of them in an alloy, make the known error itself unsure, and three of them are complex ions, which we calculated in salts of our own choice. We haven't compared this nucleus's calculated couplings with measured ones.", "Spin–orbit coupling is left out, which can move the gradients at and beside Os. In our tests it moved some heavy elements' by next to nothing, and Bi's in Bi₂Se₃ by over half.", "The gradients are those of the magnetic state, whose order, uneven filling of the orbitals or slight distortion can give a site a gradient or an asymmetry that the structure's symmetry forbids.", "The gradient at Os depends on how its open d shell is filled, which spin–orbit coupling, left out here, can change. In our tests on four salts of Fe with nearly degenerate d orbitals, the splittings were mostly 1.6 to 3 times too large.", "The remaining notes are on the crystal's structure and ground state.", "r²SCAN binds monovalent Cu in halides too weakly against divalent Cu and the metal, by 0.3 to 0.5 eV for each Cu atom in our tests against measurement. So it makes the real CuCl, CuBr and CuI unstable, and halides with less Cu too stable.", "The magnetic orders were compared without spin–orbit coupling, which is strong on Os, and can change which is lowest.", "r²SCAN can choose the wrong magnetic order, or give one to a crystal that really has none."], "caution": "The crystal's structure or ground state is in some doubt; see the notes after the results.", "structure": {"cell": {"a": 6.23, "c": 11.627}, "sites": [["Ag", "2b", 0, 0, 0], ["Cu", "2c", "1/3", "2/3", 0.25], ["Os", "2d", "2/3", "1/3", 0.25], ["Cl", "12i", 0.0139, 0.3652, 0.636]], "relaxed_in": "r²SCAN", "starting_structure": "a calculated one from the Alexandria database"}, "values": {"sites": {"Os": {"isomer_shift_mm_per_s": 1.49, "quadrupole_coupling_mm_per_s": 1.12, "Vzz_1e21_V_per_m2": 1.57, "asymmetry": 0, "Vzz_axis": "along c", "contact_hyperfine_field_T": null}}}, "ground_state": {"method": "r²SCAN", "program": "dft", "energy_above_hull_meV_per_atom": 34, "magnetic_order": "antiferromagnetic"}, "notes_on_the_results": {"notes": ["At Os the calculation gives a contact hyperfine field of size 32.2 T.", "By Löwdin's projections in the DFT code, Os's d orbitals hold 6.56 electrons, and dxy + dx²−y² − (dxz + dyz)/2 − dz² is 0.00, with z along the axis of Vzz. These counts move charge from anions to cations, so they compare only between sites with like neighbours, and to about 0.03 electron. A positive imbalance makes Vzz more positive, but uneven p orbitals, which aren't counted, often outweigh it.", "The remaining notes are on the crystal's structure and ground state.", "Without a U, the gap in r²SCAN of a compound with moments on an open d shell can be several times too narrow."]}, "run_times": {"this_property": ["r²SCAN single point with electric field gradients (18 atoms, 320 k-points, spin-polarised): 3.7 min on 4 vCPUs (Intel Xeon).", "r²SCAN single point (18 atoms, 320 k-points, spin-polarised): 2.9 min on 16 vCPUs (Intel Xeon).", "Together these used 62 vCPU-minutes."]}}